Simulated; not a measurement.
{"formula": "KP", "space_group": "P2_12_12_1", "property": "surface energy and band edges", "of": {"face": "(0 0 1)", "termination": "K, with P at 1.33 Å beneath it as cut"}, "method": {"name": "r²SCAN+rVV10 on a slab, with HSE06 for the band edges that are marked so", "program": "dft", "known_error": "In our tests on ten faces, ionisation energies were on average 0.4 eV off in HSE06 and 0.8 in r²SCAN, and up to 1.1 and 1.7 too low (MgO), and seven faces' affinities 0.3 and 0.4 eV off on average, and up to 0.9 and 1.2; the surface energy is untested."}, "notes": ["The band edges are the crystal's own, and leave out the face's states in the gap.", "The slab is bare and stoichiometric. A learned potential (PET-OMat) chose its cut and starting positions, from which r²SCAN+rVV10 relaxed it, with its middle held. A reconstruction may have been missed.", "The remaining notes are on the crystal's structure and ground state.", "The gap in r²SCAN+rVV10 is typically 20 to 30% too narrow, by our tests."], "caution": "Some of these results are doubtful; see the notes after them.", "values": {"surface_energy_J_per_m2": 0.33, "ionisation_energy_eV": 1.63, "electron_affinity_eV": 0.26, "ionisation_energy_hse06_eV": 1.81, "electron_affinity_hse06_eV": 0.0, "gap_at_face_eV": 0.81, "empty_surface_states_below_conduction_bottom_eV": 0.55, "tensile_surface_stress_averaged_over_directions_N_per_m": 0.2, "outer_atoms_move_out_from_slab_middle_A": {"K": -0.12}}, "structure": {"cell": {"a": 6.002, "b": 6.465, "c": 11.217}, "sites": [["K", "4a", 0.0995, 0.1185, 0.4146], ["K", "4a", 0.1697, 0.3409, 0.7782], ["P", "4a", 0.0932, 0.5796, 0.5278], ["P", "4a", 0.1705, 0.186, 0.1032]], "relaxed_in": "r²SCAN+rVV10", "starting_structure": "a measured one from the Crystallography Open Database", "slab": {"atoms": 32, "thickness_A": 22.4, "surface_cell": {"a": 6.0, "b": 6.47, "gamma": 90.0}}}, "ground_state": {"method": "r²SCAN+rVV10", "program": "dft", "energy_above_hull_meV_per_atom": 0, "magnetic_order": "none"}, "notes_on_the_results": {"notes": ["The ionisation energy lies outside the usual range, so it may be wrong.", "The lowest of the face's empty states lies only 0.82 eV under the vacuum level, and so may reach well outside the face.", "The cut breaks 10.3 K–P (3.24 to 3.55 Å) bonds per nm², besides 5.2 K–P (3.76 Å) contacts, for the two new faces together.", "The remaining notes are on the crystal's structure and ground state.", "Only estimates put some other structures of this formula higher, so one may still be lower. They rest partly on stored DFT results in the DFT code's r²SCAN, shifted by a fit to the scale of the DFT code's r²SCAN+rVV10, and partly on a structure that a learned potential relaxed, and DFT didn't."]}, "run_times": {"this_property": ["The learned potential PET-OMat, first guess at the structure, which DFT may not use (16 atoms): 11 s on 4 vCPUs (AMD EPYC).", "The learned potential PET-OMat, screening and relaxations of candidate slabs, 3 runs (at most 128 atoms): from 69 s (1 face) to 9.1 min (14 faces) on 16 vCPUs (AMD EPYC), summing to 12 min.", "r²SCAN+rVV10 relaxation in a fixed cell, 6 runs (cell with vacuum): from 13 s (16 atoms, 9 k-points, 5 steps) to 49 s (48 atoms, 8 k-points, 5 steps) on 16 vCPUs (AMD EPYC), summing to 3.0 min.", "r²SCAN+rVV10 single point, 10 runs: from 8 s (16 atoms, 25 k-points, cell with vacuum) to 42 s (48 atoms, 15 k-points, cell with vacuum) on 16 vCPUs (AMD EPYC), summing to 3.0 min.", "r²SCAN+rVV10 single point, 2 runs (16 atoms): 13 s (9 k-points, cell with vacuum) and 14 s (75 k-points) on 4 vCPUs (AMD EPYC).", "r²SCAN+rVV10 single point with band energies, 3 runs (cell with vacuum): from 36 s (32 atoms, 25 k-points, bands at 16 k-points) to 53 s (48 atoms, 15 k-points, bands at 14 k-points) on 16 vCPUs (AMD EPYC), summing to 2.4 min.", "r²SCAN+rVV10 single point with band energies, 2 runs (16 atoms, bands at 1 k-point): 11 s (18 k-points) and 15 s (54 k-points) on 4 vCPUs (AMD EPYC).", "HSE06 single point (16 atoms, 54 k-points): 15 s on 32 vCPUs (AMD EPYC).", "HSE06 single point, 3 runs (cell with vacuum): from 20 s (16 atoms, 9 k-points) to 85 s (32 atoms, 6 k-points) on 16 vCPUs (AMD EPYC), summing to 3.0 min.", "Together these used 6.4 vCPU-hours.", "These runs were for 3 cuts of its faces together."]}}